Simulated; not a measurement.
{"formula": "ScPd3", "space_group": "P6_3/mmc", "property": "electric field gradients and quadrupole couplings", "method": {"name": "r²SCAN", "program": "our DFT code", "known_error": "In our tests on 74 crystals, 83 quadrupole couplings of various elements lay typically 10% from the measured ones, and within 25% four times in five, though small ones can be far off."}, "notes": ["The gradients are for atoms at rest. Vzz is the tensor's principal value of largest size. A coupling is the size of eQVzz/h, for the isotope's tabulated quadrupole moment Q (Stone, IAEA, INDC(NDS)-0833, 2021).", "The gradient at Pd is what is left of large parts that cancel. In our repeats of gradients over 0.3 × 10²¹ V/m² that passed our other checks, our DFT code's and VASP's sizes differed by over a quarter at 3 of 36 sites of Pd and 12 of 55 of Pt."], "caution": "Some of these results are doubtful; see the notes after them.", "structure": {"cell": {"a": 5.675, "c": 4.53}, "sites": [["Sc", "2c", "1/3", "2/3", 0.25], ["Pd", "6h", 0.8341, 0.6682, 0.25]], "relaxed_in": "r²SCAN", "starting_structure": "a calculated one from the Alexandria database"}, "values": {"sites": {"Sc": {"Vzz_1e21_V_per_m2": -0.47, "asymmetry": 0.0, "Vzz_axis": "along c", "isotope": "45Sc", "quadrupole_coupling_size_MHz": 2.5, "highest_NQR_line_MHz": 0.536}, "Pd": {"Vzz_1e21_V_per_m2": -4.97, "asymmetry": 0.34, "isotope": "105Pd", "quadrupole_coupling_size_MHz": 79.3, "highest_NQR_line_MHz": 23.3}}}, "ground_state": {"method": "r²SCAN", "program": "our DFT code", "energy_above_hull_meV_per_atom": 20, "magnetic_order": "none"}, "notes_on_the_results": {"notes": ["At Pd, a coarser mesh of k-points may change the gradient by up to a quarter, or by 0.04 × 10²¹ V/m² where it is small.", "The remaining notes are on the crystal's structure and ground state.", "The crystal lies 20 meV per atom above another structure of this formula, a measured one (COD 1523568) in space group Pm-3m."]}, "run_times": {"this_property": ["Our DFT code, r²SCAN single point with electric field gradients (8 atoms, 4,050 k-points): 10 s on 16 vCPUs (AMD EPYC).", "Our DFT code, r²SCAN single point with electric field gradients (8 atoms, 1,694 k-points): 14 s on 4 vCPUs (AMD EPYC).", "Together these used 3.6 vCPU-minutes."]}}